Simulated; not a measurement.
{"formula": "TaNb6Pd", "space_group": "Pm-3", "property": "Bader charges", "method": {"name": "r²SCAN, with Bader's analysis of the density", "program": "our DFT code", "known_error": "In our tests on over 100 crystals, our DFT code's and VASP's mean charges of an element differed by 0.01 e in the median, and by about 0.3 e at most, in perchlorates, where our DFT code's match a calculation with all the electrons."}, "notes": ["A Bader charge is not an oxidation state: in a salt it's usually smaller, and in an alloy it also counts how the atoms share the space.", "Our own script averages the atoms' charges, and gives any maximum of the density on a bond between two like atoms of a non-metal or metalloid to those atoms.", "Electrons between the atoms, as in an electride, count as an atom's unless the density has a maximum there.", "The values leave out spin–orbit coupling."], "values": {"mean_charges_e": {"Ta": -0.49, "Nb": 0.35, "Pd": -1.64}, "mean_basin_volumes_Å3": {"Ta": 20.2, "Nb": 16.9, "Pd": 21.5}}, "structure": {"cell": {"a": 5.229}, "sites": [["Ta", "1a", 0, 0, 0], ["Nb", "6f", 0.2498, 0, 0.5], ["Pd", "1b", 0.5, 0.5, 0.5]], "relaxed_in": "r²SCAN", "starting_structure": "a calculated one from the Alexandria database"}, "ground_state": {"method": "r²SCAN", "program": "our DFT code", "energy_above_hull_meV_per_atom": 48, "magnetic_order": "none"}, "run_times": {"this_property": ["Our DFT code, r²SCAN single point with Bader charges (8 atoms, 686 k-points): 57 s on 4 vCPUs (Intel Xeon)."]}}